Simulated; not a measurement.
{"formula": "FeRhSe2", "space_group": "P-4m2", "property": "band gap", "method": {"name": "HSE06, without phonons or spin–orbit coupling", "program": "dft", "known_error": "In our tests HSE06 left no gap in two magnets that are measured to have one of about 1 eV or more."}, "notes": ["The calculation keeps the crystal's symmetry, so it could miss a gap that needs orbitals or charges to order, or atoms to pair.", "The remaining notes are on the crystal's structure and ground state.", "Without a U, r²SCAN+rVV10 can turn an insulating sulfide or selenide with moments into a metal, as r²SCAN did GaV₄S₈ in our tests, though most such metals had no gap in HSE06 either.", "r²SCAN+rVV10 can give a metal moments that are too large, or that the real one lacks, and can choose the wrong order."], "caution": "The crystal's structure or ground state is in some doubt; see the notes after the results.", "structure": {"cell": {"a": 3.754, "c": 5.677}, "sites": [["Fe", "1a", 0, 0, 0], ["Rh", "1b", 0.5, 0.5, 0], ["Se", "2g", 0, 0.5, 0.2775]], "relaxed_in": "r²SCAN+rVV10", "starting_structure": "a calculated one from the Alexandria database"}, "values": {"band_gap_eV": 0.0}, "ground_state": {"method": "r²SCAN+rVV10", "program": "dft", "energy_above_hull_meV_per_atom": 142, "band_gap_eV": 0.0, "magnetic_order": "antiferromagnetic"}, "notes_on_the_results": {"notes": ["The remaining notes are on the crystal's structure and ground state.", "In its magnetic order, a distortion strains the crystal by up to 0.3% and shifts atoms by up to 0.05 Å, which is averaged out in the structure that is given."]}, "run_times": {"this_property": ["HSE06 single point with band energies, 2 runs (8 atoms, 96 k-points, bands at 5 k-points, spin-polarised): 64 to 88 s each on 16 vCPUs (AMD EPYC).", "PBEsol+U single point, 3 runs (8 atoms, 16 k-points, spin-polarised): 6 to 7 s each on 4 vCPUs (AMD EPYC), summing to 20 s.", "PBEsol+U search for the lowest filling of the orbitals (8 atoms, 16 k-points, spin-polarised, light settings): 10 s on 4 vCPUs (AMD EPYC).", "PBEsol+U single point (8 atoms, 16 k-points, spin-polarised): 9 s on 4 vCPUs (AMD EPYC).", "Together these used 43 vCPU-minutes."]}}